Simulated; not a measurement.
{"formula": "SrLaCo2Si2", "space_group": "P4mm", "property": "magnetic ground state among collinear orders", "method": {"name": "r²SCAN", "program": "dft", "known_error": "On metals of V to Ni other than oxides and halides in our tests, it told rightly whether a magnet has a net moment or is an antiferromagnet in 82 of 96, made strong magnets' net moments 14% too large on average, and gave moments to 13 of 22 that have no magnetic order. Its competing phases and elements may have used any of our builds. Put on one zero, their energies agreed within 0.13 meV per atom in nine of ten, but about one magnetic run in fifty ended in another state."}, "notes": ["r²SCAN puts the magnetic metals Cr, Fe and Co too low in energy beside many of their compounds, so one that has been made can seem unstable, most of all where that element is among its competing phases."], "caution": "Some of these results are doubtful; see the notes after them.", "structure": {"cell": {"a": 3.881, "c": 8.866}, "sites": [["Sr", "1a", 0, 0, 0], ["La", "1b", 0.5, 0.5, 0.4082], ["Co", "2c", 0.5, 0, 0.6925], ["Si", "1a", 0, 0, 0.5634], ["Si", "1b", 0.5, 0.5, 0.822]], "relaxed_in": "r²SCAN", "starting_structure": "a calculated one from the Open Quantum Materials Database"}, "values": {"magnetic_order": "none", "kind_of_order_is_decided_in_this_method": true, "net_moment_μB_per_formula_unit": 0.0}, "ground_state": {"method": "r²SCAN", "program": "dft", "energy_above_hull_meV_per_atom": 43}, "notes_on_the_results": {"notes": ["The crystal's relaxation moved far from the starting structure.", "No lower state came from starting with parallel or opposed spins."]}}